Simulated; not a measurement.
{"formula": "Ac2CuIrO8", "space_group": "P-1", "property": "refractive index and optical absorption", "method": {"name": "r²SCAN by independent particles, moved to HSE06's gap, without excitons, local fields, phonons or spin–orbit coupling", "program": "dft", "known_error": "Our tests don't cover a spectrum that fails its checks."}, "notes": ["The remaining notes are on the crystal's structure and ground state.", "r²SCAN binds monovalent Cu in oxides too weakly against divalent Cu and the metal, by about 0.1 eV for each Cu atom in our test against measurement. So it makes Cu₂O unstable against CuO and Cu, though the real one is stable.", "The magnetic orders were compared without spin–orbit coupling, which is strong on Ir, and can change which is lowest.", "r²SCAN can choose the wrong magnetic order, or give one to a crystal that really has none."], "caution": "Some of these results are doubtful; see the notes after them.", "structure": {"cell": {"a": 5.595, "b": 5.945, "c": 6.382, "alpha": 80.22, "beta": 83.34, "gamma": 67.19}, "sites": [["Cu", "1a", 0, 0, 0], ["Ac", "2i", 0.3865, 0.3426, 0.2773], ["Ir", "1b", 0, 0, 0.5], ["O", "2i", 0.1404, 0.0651, 0.219], ["O", "2i", 0.2364, 0.6698, 0.5236], ["O", "2i", 0.2466, 0.0883, 0.6124], ["O", "2i", 0.2626, 0.7035, 0.0038]], "relaxed_in": "r²SCAN", "starting_structure": "a calculated one from the Alexandria database"}, "values": {"refractive_index_at_589_nm": null, "onset_of_direct_absorption_at_1_per_μm_eV": null}, "ground_state": {"method": "r²SCAN", "program": "dft", "energy_above_hull_meV_per_atom": 105, "magnetic_order": "antiferromagnetic"}, "notes_on_the_results": {"notes": ["The unshifted direct gap is under 0.15 eV. The dipoles grow as one over that gap, and a shift doesn't shrink them, so the absorption near the edge can be far too high. So none of the figures in these notes is given as a value.", "Optical spectrum by independent particles, in the DFT code with r²SCAN, without excitons, local fields, phonons or spin–orbit coupling. Every transition is moved up by 0.98 eV, which makes the least direct gap 1.08 eV, as in HSE06. The band gap in HSE06 is 1.04 eV, and without phonons nothing is absorbed between the two.", "The transition across r²SCAN's least direct gap is forbidden or nearly so: its Kane energy 2|p|²/m is under 0.01 eV. No transition at that point up to 3.0 eV higher has a mean Kane energy of 1 eV.", "Averaged over polarisations, absorption reaches 1 per μm (10⁴ cm⁻¹) at 1.13 eV, which is 0.10 eV above the band gap of 1.04 eV, and 10 per μm at 1.24 eV. At 589 nm (2.10 eV) it is 34 per μm.", "Some polarisation reaches 1 per μm at 1.11 eV, and at 1.20 eV all of them do, a spread of 0.09 eV. The first polarisation lies at 42° from c and the last at 44° from c, 53° apart.", "Up to 8 eV, the mean ε₂, smoothed by 0.1 eV, has peaks of 12 at 1.8 eV, 7.2 at 2.7 eV, 6.1 at 3.4 eV and 2.6 at 4.8 eV.", "With the ions held, the mean permittivity is 8.49 in the static limit, for a long-wave index of 2.91 and a birefringence of 0.590. At 589 nm the mean refractive index is 2.37 (1.86 at 38° from c, 2.34 at 37° from a and 3.03 at 48° from b), with a birefringence of 1.166. That photon's energy lies above the direct gap, so the index there is the real part of a complex one, and can change fast with the wavelength. The mean index doesn't rise from 656 nm to 486, where it is 2.97 and 2.74, so it has no Abbe number.", "Sunlight (AM1.5G) offers 46.2 mA/cm² above the band gap of 1.04 eV, of which a film 500 nm thick on a mirror, with no reflection at its front, absorbs 43.1. With only the radiative loss of a perfect absorber with that gap, the film's efficiency would be 29.6%.", "The shift exceeds the gap that it corrects, so the strength of the absorption near the edge is uncertain. In a magnet one shift for all transitions is crude, and those within an ion's own shell, which colour many such crystals, are missing. If p, d or f levels of Ir form a band edge, spin–orbit coupling mixes them, which can brighten a weak or forbidden transition, though not one that parity forbids, and can shrink the spread between polarisations.", "HSE06 can hold up moments and open a false gap in a compound of a 4d or 5d metal that is really a metal, as many ruthenates and molybdates are.", "The remaining notes are on the crystal's structure and ground state.", "Started from a learned potential's guess instead, DFT relaxes the crystal into another form, with space group P-1 and 14.21 Å³ per atom, which is 4 meV per atom lower.", "Without a U, the gap in r²SCAN of a compound with moments on an open d shell can be several times too narrow."]}, "run_times": {"this_property": ["HSE06 single point with band energies (24 atoms, 12 k-points, bands at 4 k-points, spin-polarised): 68 s on 32 vCPUs (Intel Xeon).", "r²SCAN single point with independent-particle optics, 2 runs (24 atoms, 256 k-points, spin-polarised): 9.1 min (1 k-point for the optics, 87 empty bands) and 2.5 h (137 empty bands, k·p interpolation between the k-points) on 16 vCPUs (Intel Xeon).", "Together these used 42 vCPU-hours."]}}